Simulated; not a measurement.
{"film": "amorphous GeO₂", "guest": "Ni", "charge": "+2", "method": "Plane-wave PAW DFT in our DFT code, at Γ, in fixed periodic cells with one added atom of the guest. Many starts were proposed by a learned potential, and r²SCAN found every structure here, with a cutoff of 330 eV, coarse grids and a held total spin. Energies are single points at those structures, with a free spin and the program's search for lower electronic states, in r²SCAN, r²SCAN+rVV10 and PBEsol at 570 eV, and in HSE06 and DD-PBE0 at 510 eV. (The cutoffs are smooth, and the program's warnings quote their upper ends, 10% higher.) Another method may prefer another site, spin or path than r²SCAN's. DD-PBE0 is PBE0 with 1/ε∞ of exact exchange, here 0.4. A full shell with a wide gap was tested for a magnetic state only in r²SCAN. There is no spin–orbit coupling, and no thermal or zero-point term. A cell's highest filled and lowest empty Kohn–Sham levels are given where they lie at the guest, shifted for its images, which can put them outside the gap.", "cells": "The film is modelled by 6 periodic cells, with no surface, which were chosen from 11 for a low energy and a wide gap. First the learned potential PET-MAD-S 1.6 quenched them from the melt at a median rate of about 60 K/ps, with springs to keep hot anions from pairing. r²SCAN, in an earlier build of our DFT code, then aged each by keeping whichever of over 100 local disturbances lowered it, and r²SCAN+rVV10 relaxed it to zero stress. This record uses 2 of them.", "check_against_measurements": "This film and charge haven't been checked. In the method's main check, which it missed, singly charged ions' barriers in SiO₂ and As₂Se₃ were about a quarter too low. Six looser comparisons were from 56% too low to 31% too high, and four disputed or doubtful measurements were missed by factors of 2 to 9.", "known_errors": "Cells' barriers scatter by a median 21% of their mean. A missed chain leaves a barrier too high, and a missed site too low. Searched twice as hard from another seed, 11 barriers under 2.8 eV moved by a mean of 7% (37% at worst). Higher ones are usually too high: 11 moved by a mean of 12% (39% at worst), mostly downwards. The RPA, at r²SCAN's structures, differed from 113 full shells' barriers by a mean of 4%, and VASP's r²SCAN from 14 barriers by 1%. In cells four times as large, 9 barriers at charge +1 moved by a mean of 1.4%, and 3 other saddles weren't found again. Real films have rarer and deeper traps, and other defects, than a few small cells do.", "film_alone": {"atoms_in_a_cell": {"Ge": 36, "O": 72}, "density_g_per_cm3": 3.45, "r²SCAN_permittivity_at_Γ_as_a_median_of_three_cells": {"static": 5.12, "optical": 2.5}, "gap_at_Γ_eV": {"r²SCAN": 4.08, "r²SCAN+rVV10": 4.04, "PBEsol": 3.39, "HSE06": 5.33, "DD-PBE0": 7.73}}, "definitions": "A cell's barrier is the highest top on the lowest chain of hops found that takes the guest from its lowest site to a site at least 10 Å away, and counts from the lowest site. The search, in r²SCAN, pulled the guest from the low sites in many directions, ran elastic bands between some of them, converged the saddles that mattered, and relaxed to both sides of each. The other methods were run only at the first site and r²SCAN's one or two highest tops, so they can miss their own highest. It's that atom's own barrier, with no field and no other defect. The charge is the whole cell's, and the barrier has no correction for its images. The film's strain energy is that of its atoms as they stand, with the guest taken away, over the untouched film. Its lasting change compares the last site with the first, each emptied and relaxed. Two of the film's atoms count as bonded up to 0.33 Å over their covalent radii's sum, unless both are Si, Ge, B or P and they share two or more N, O or C neighbours. A bond is listed as broken or made only if their distance also changes by over 0.5 Å, and a metal's contacts with metals, Si or Ge aren't listed.", "this_charge's_mean_energy_over_the_stablest_at_mid-gap_eV": {"r²SCAN": 0.0, "HSE06": 0.0}, "mean_barrier_eV": {"r²SCAN": 1.57, "r²SCAN+rVV10": 1.58, "PBEsol": 1.33, "HSE06": 1.58, "DD-PBE0": 1.72}, "methods_spread_percent_of_r²SCAN's": 25, "methods_agree_on_the_cells'_order": true, "rates": {"about": "log₁₀ of the rate a second of such a move, from each method's mean barrier, with an assumed prefactor of 10¹³ a second, no field, and the film and the charge unchanged. An error of 0.2 eV is 1.5 powers of ten at 400 °C.", "100 °C": {"r²SCAN": -8.2, "r²SCAN+rVV10": -8.3, "PBEsol": -5.0, "HSE06": -8.3, "DD-PBE0": -10.2, "r²SCAN's_slowest_and_fastest_cells": [-10.2, -6.3]}, "400 °C": {"r²SCAN": 1.2, "r²SCAN+rVV10": 1.2, "PBEsol": 3.0, "HSE06": 1.2, "DD-PBE0": 0.1, "r²SCAN's_slowest_and_fastest_cells": [0.1, 2.3]}}, "by_cell": {"cell 1": {"search": "206 pulls and 35 bands met 93 sites and 25 converged saddles, in 8,226 force calls, until nothing was left to try.", "barrier_eV": {"r²SCAN": 1.43, "r²SCAN+rVV10": 1.45, "PBEsol": 1.28, "HSE06": 1.37, "DD-PBE0": 1.52}, "r²SCAN": {"lowest_site": {"film's_bonds_changed": "none", "neighbours_Å": "O 1.98, O 1.98, O 2.00, O 2.06, O 2.11", "guest's_Bader_charge_e": 1.35, "cell's_moment_μB": 2.0, "guest's_Hirshfeld_moment_μB": 1.69, "lowest_empty_level": {"over_the_film's_valence_edge_eV": 1.92, "share_on_the_guest": 0.83}, "film's_strain_energy_eV": 1.81, "atoms_within_3.6_Å_of_the_guest_xyz": "O -0.68 1.56 1.00; O 0.93 -0.50 1.67; O 0.97 -1.48 -0.93; O -1.58 -1.28 0.35; O -0.33 0.70 -1.96; O 2.40 0.76 -0.03; Ge 2.52 -0.59 -1.15; Ge 2.35 0.58 1.75; Ge -2.08 0.49 -2.26; O -2.77 1.22 -0.83; Ge -1.99 2.43 0.12; Ge 0.63 -2.05 2.48; Ge 0.73 -3.20 -0.48; Ge -2.12 -2.35 -1.03; Ge -2.29 -1.40 2.02; Ge 0.00 2.37 2.48; Ge 0.77 0.36 -3.36; O -2.39 -1.22 -2.33"}, "highest_top": {"distance_from_the_lowest_site_Å": 5.0, "film's_bonds_changed_since_then": "none", "neighbours_Å": "O 1.97, O 1.97, O 1.99, O 2.04", "guest's_Bader_charge_e": 1.35, "cell's_moment_μB": 2.0, "guest's_Hirshfeld_moment_μB": 1.72, "lowest_empty_level": {"over_the_film's_valence_edge_eV": 0.72, "share_on_the_guest": 0.89}, "film's_strain_energy_eV": 2.32, "atoms_within_3.6_Å_of_the_guest_xyz": "O 0.91 -0.78 -1.56; O 1.34 -0.64 1.29; O -0.14 1.39 1.42; O -1.11 0.76 -1.54; Ge -0.48 -0.49 -2.65; Ge 0.66 0.30 2.65; O -2.34 -1.18 1.27; Ge -0.02 3.00 0.57; O 1.33 2.75 -0.51; Ge -2.39 2.02 -1.19; Ge 2.85 -1.55 0.88; O -0.54 -0.74 3.29; O -1.35 -1.97 -2.50; Ge 2.64 -0.94 -2.09; O -1.49 3.22 -0.31; O -3.37 1.17 -0.09"}, "hops": [{"top_eV": 1.41, "neighbours_at_the_top_Å": "O 1.93, O 1.99, O 2.02, O 2.04", "next_site_eV": 0.85, "neighbours_there_Å": "O 1.96, O 1.99, O 2.05, O 2.07, O 2.10", "guest_moves_Å": 4.5, "film's_largest_move_Å": 0.7, "lesser_sites_passed": 3}, {"top_eV": 1.43, "neighbours_at_the_top_Å": "O 1.97, O 1.97, O 1.99, O 2.04", "next_site_eV": 0.77, "neighbours_there_Å": "O 2.00, O 2.04, O 2.08, O 2.10", "guest_moves_Å": 2.5, "film's_largest_move_Å": 0.9, "lesser_sites_passed": 1}, {"top_eV": 1.39, "neighbours_at_the_top_Å": "O 1.96, O 1.97, O 1.99, O 2.08", "next_site_eV": 0.74, "neighbours_there_Å": "O 2.00, O 2.00, O 2.05, O 2.07", "guest_moves_Å": 3.8, "film's_largest_move_Å": 0.7, "lesser_sites_passed": 5}, {"top_eV": 1.41, "neighbours_at_the_top_Å": "O 1.96, O 1.98, O 2.04", "next_site_eV": 0.88, "neighbours_there_Å": "O 1.97, O 1.99, O 2.02, O 2.04", "guest_moves_Å": 3.2, "film's_largest_move_Å": 0.5, "lesser_sites_passed": 2}, {"top_eV": 1.2, "top_is": "the highest point of a pull or a band, as no saddle converged", "neighbours_at_the_top_Å": "O 1.90, O 1.99, O 2.02, O 2.05", "next_site_eV": 0.42, "neighbours_there_Å": "O 2.02, O 2.06, O 2.07, O 2.12, O 2.17, O 2.29", "guest_moves_Å": 1.9, "film's_largest_move_Å": 0.6, "lesser_sites_passed": 2}, {"top_eV": 1.37, "neighbours_at_the_top_Å": "O 1.97, O 2.02, O 2.03", "next_site_eV": 1.07, "neighbours_there_Å": "O 2.02, O 2.11, O 2.12, O 2.16, O 2.18", "guest_moves_Å": 2.8, "film's_largest_move_Å": 1.4, "lesser_sites_passed": 1}], "film's_bonds_changed_at_the_end": "none", "lasting_change_in_the_film_eV": 0.0}}, "cell 2": {"search": "173 pulls and 16 bands met 85 sites and 12 converged saddles, in 5,605 force calls, of which the last 4,237 gained little or nothing.", "barrier_eV": {"r²SCAN": 1.72, "r²SCAN+rVV10": 1.7, "PBEsol": 1.38, "HSE06": 1.8, "DD-PBE0": 1.92}, "r²SCAN": {"lowest_site": {"film's_bonds_changed": "none", "neighbours_Å": "O 1.97, O 2.01, O 2.05, O 2.06, O 2.10", "guest's_Bader_charge_e": 1.34, "cell's_moment_μB": 2.0, "guest's_Hirshfeld_moment_μB": 1.7, "lowest_empty_level": {"over_the_film's_valence_edge_eV": 1.57, "share_on_the_guest": 0.83}, "film's_strain_energy_eV": 1.93, "atoms_within_3.6_Å_of_the_guest_xyz": "O 0.34 -1.93 0.14; O 0.41 0.61 1.87; O -2.02 -0.09 0.37; O 1.79 1.01 -0.19; O -0.83 -0.20 -1.93; Ge -2.43 0.38 -1.35; Ge 1.64 1.83 1.43; Ge -1.24 -2.86 0.27; Ge 1.75 -2.45 1.21; O 1.57 -1.00 -2.75; O 2.94 -1.20 1.00; Ge 3.35 0.04 -0.19; Ge -0.08 -1.49 -3.01; O -2.42 -2.30 -0.88; O -2.52 2.12 -1.14; Ge -2.94 0.34 1.85; Ge -0.26 0.62 3.53"}, "highest_top": {"distance_from_the_lowest_site_Å": 2.0, "film's_bonds_changed_since_then": {"made": {"Ge–O": 1}}, "neighbours_Å": "O 1.89, O 1.96, O 1.99, O 2.08, Ge 2.47", "guest's_Bader_charge_e": 1.27, "cell's_moment_μB": 2.0, "guest's_Hirshfeld_moment_μB": 1.67, "highest_filled_level": {"over_the_film's_valence_edge_eV": -1.07, "share_on_the_guest": 0.56}, "lowest_empty_level": {"over_the_film's_valence_edge_eV": 1.43, "share_on_the_guest": 0.81}, "film's_strain_energy_eV": 3.22, "atoms_within_3.6_Å_of_the_guest_xyz": "O -0.33 1.82 0.37; O 0.32 -1.79 0.73; O -0.34 -1.08 -1.63; O 1.94 -0.35 -0.68; Ge 1.14 -1.97 -0.96; Ge -0.97 1.68 2.04; O -0.11 0.37 2.80; O -2.38 -1.68 0.19; Ge 0.96 2.84 -0.34; O 1.24 2.05 -1.87; Ge -1.26 -2.44 1.33; O -2.75 0.68 -1.18; Ge -1.95 -1.91 -1.48; O -2.58 1.21 1.66; Ge 2.62 0.92 -1.81; O 2.25 2.48 0.78"}, "hops": [{"top_eV": 1.72, "neighbours_at_the_top_Å": "O 1.89, O 1.96, O 1.99, O 2.08, Ge 2.47", "next_site_eV": 1.15, "neighbours_there_Å": "O 1.97, O 2.00, O 2.02, O 2.08, O 2.09", "guest_moves_Å": 2.8, "film's_largest_move_Å": 1.1, "lesser_sites_passed": 1}, {"top_eV": 1.35, "top_is": "the highest point of a pull or a band, as no saddle converged", "neighbours_at_the_top_Å": "O 1.95, O 1.98, O 2.02, O 2.12, O 2.22", "next_site_eV": 0.31, "neighbours_there_Å": "O 1.99, O 2.06, O 2.07, O 2.10, O 2.16", "guest_moves_Å": 1.0, "film's_largest_move_Å": 1.0}, {"top_eV": 1.16, "neighbours_at_the_top_Å": "O 2.00, O 2.05, O 2.16", "next_site_eV": 0.15, "neighbours_there_Å": "O 1.96, O 2.03, O 2.07, O 2.08, O 2.16", "guest_moves_Å": 4.0, "film's_largest_move_Å": 0.5, "lesser_sites_passed": 2}, {"top_eV": 0.92, "neighbours_at_the_top_Å": "O 1.95, O 2.00, O 2.01, O 2.05", "next_site_eV": 0.75, "neighbours_there_Å": "O 1.97, O 2.00, O 2.00, O 2.01, O 2.12", "guest_moves_Å": 1.7, "film's_largest_move_Å": 0.5}, {"top_eV": 1.24, "top_is": "the highest point of a pull or a band, as no saddle converged", "neighbours_at_the_top_Å": "O 1.95, O 1.98, O 2.02, O 2.11, O 2.32", "next_site_eV": 0.35, "neighbours_there_Å": "O 2.02, O 2.04, O 2.11, O 2.13, O 2.14", "guest_moves_Å": 2.6, "film's_largest_move_Å": 0.9, "lesser_sites_passed": 2}, {"top_eV": 1.17, "top_is": "a site with next to no barrier beside it", "neighbours_at_the_top_Å": "O 1.91, O 1.92, O 2.13, O 2.17", "next_site_eV": 1.17, "neighbours_there_Å": "O 1.91, O 1.92, O 2.13, O 2.17", "guest_moves_Å": 2.0, "film's_largest_move_Å": 0.6}], "film's_bonds_changed_at_the_end": "none", "lasting_change_in_the_film_eV": 0.0}}}, "run_times": ["further relaxations at one charge, in r²SCAN at the searches' cutoff, in our DFT code, 2 runs (109 atoms): 157 to 205 s each on one H100.", "a stretch of the search for hops, in r²SCAN at the searches' cutoff, in our DFT code, 2 runs (109 atoms): 1,915 to 3,249 s each on one H100.", "single points in r²SCAN, with the search for lower states, in our DFT code, 6 runs (108 to 109 atoms): 119 to 1,936 s each on 8 vCPUs (AMD EPYC 9755).", "single points in r²SCAN, then r²SCAN+rVV10, then PBEsol, with the search for lower states, in our DFT code, 5 runs (109 atoms): 240 to 767 s each on 8 vCPUs (AMD EPYC 9755).", "single points in HSE06, then DD-PBE0, with the search for lower states, in our DFT code, 5 runs (109 atoms): 38 to 62 s each on one H100.", "relaxations of the film with the guest taken out, in r²SCAN at the searches' cutoff, in our DFT code, 2 runs (108 atoms): 228 to 247 s each on 4 vCPUs (AMD EPYC 9755).", "bands that could complete a lower chain, in r²SCAN at the searches' cutoff, in our DFT code (109 atoms): 134 s on one H100."]}